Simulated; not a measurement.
{"formula": "K5AgI6", "space_group": "C2/m", "property": "electric field gradients and quadrupole couplings", "method": {"name": "r²SCAN+rVV10", "program": "dft", "known_error": "In our tests on 74 crystals, 83 quadrupole couplings of various elements lay typically 10% from the measured ones, and within 25% four times in five, though small ones can be far off."}, "notes": ["The gradients are for atoms at rest. Vzz is the tensor's principal value of largest size. A coupling is the size of eQVzz/h, for the isotope's tabulated quadrupole moment Q (Stone, IAEA, INDC(NDS)-0833, 2021). A site's number counts its element's sites in the structure's order.", "Spin–orbit coupling is left out, which can move the gradients at and beside I. In our tests it moved some heavy elements' by next to nothing, and Bi's in Bi₂Se₃ by over half.", "The remaining notes are on the crystal's structure and ground state.", "r²SCAN+rVV10 puts Cu's and Ag's filled d levels too high, so such a compound's gap is typically 1 to 2 eV too narrow, and can close.", "With spin–orbit coupling a gap in r²SCAN+rVV10 is usually too narrow, so it needn't be nearer the real one than the gap without."], "caution": "Some of these results are doubtful; see the notes after them.", "values": {"sites": {"K1": {"Vzz_1e21_V_per_m2": 1.2, "asymmetry": 0.81, "isotope": "39K", "quadrupole_coupling_size_MHz": 1.74, "highest_NQR_line_MHz": 0.963}, "K2": {"Vzz_1e21_V_per_m2": -0.61, "asymmetry": 0.37, "isotope": "39K", "quadrupole_coupling_size_MHz": 0.891, "highest_NQR_line_MHz": 0.456}, "K3": {"Vzz_1e21_V_per_m2": 0.48, "asymmetry": 0.17, "isotope": "39K", "quadrupole_coupling_size_MHz": 0.694, "highest_NQR_line_MHz": 0.349}, "Ag": {"Vzz_1e21_V_per_m2": -0.86, "asymmetry": 0.09}, "I1": {"Vzz_1e21_V_per_m2": 11.4, "asymmetry": 0.25, "Vzz_axis": "towards a neighbouring Ag", "isotope": "127I", "quadrupole_coupling_size_MHz": 189, "highest_NQR_line_MHz": 56.1}, "I2": {"Vzz_1e21_V_per_m2": 9.87, "asymmetry": 0.18, "Vzz_axis": "towards a neighbouring Ag", "isotope": "127I", "quadrupole_coupling_size_MHz": 164, "highest_NQR_line_MHz": 48.9}}}, "structure": {"cell": {"a": 8.382, "b": 14.523, "c": 8.356, "beta": 109.58}, "sites": [["K", "2a", 0, 0, 0], ["K", "4g", 0, 0.3263, 0], ["K", "4h", 0, 0.1648, 0.5], ["Ag", "2d", 0, 0.5, 0.5], ["I", "4i", 0.2746, 0, 0.7347], ["I", "8j", 0.2678, 0.1548, 0.2662]], "relaxed_in": "r²SCAN+rVV10", "starting_structure": "a calculated one from the Alexandria database"}, "ground_state": {"method": "r²SCAN+rVV10", "program": "dft", "energy_above_hull_meV_per_atom": 35, "magnetic_order": "none"}, "notes_on_the_results": {"notes": ["By Löwdin's projections, I1's p orbital along the axis of Vzz holds 1.87 electrons, and the two across it 1.92 each on average; I2's p orbital along the axis of Vzz holds 1.87 electrons, and the two across it 1.92 each on average. These counts move charge from anions to cations, so they compare only between sites with like neighbours, and to about 0.03 electron. In our tests an imbalance of under 0.2 electron followed the gradient poorly.", "Where the asymmetry is near 1, Vzz's sign and axis say little."]}, "run_times": {"this_property": ["r²SCAN+rVV10 single point with electric field gradients (12 atoms, 100 k-points): 15 s on 16 vCPUs (Intel Xeon).", "r²SCAN+rVV10 single point (12 atoms, 100 k-points): 26 s on 16 vCPUs (Intel Xeon).", "Together these used 11 vCPU-minutes."]}}